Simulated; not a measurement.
{"formula": "NaLiB4O7", "space_group": "Fdd2", "property": "refractive index and optical absorption", "method": {"name": "r²SCAN by independent particles, moved to HSE06's gap, without excitons, local fields, phonons or spin–orbit coupling", "program": "dft", "known_error": "In our tests on 54 crystals with direct gaps over 1.2 eV, it missed the refractive index measured below the gap by 3% on average, while Abbe numbers were about a quarter too high, and absorption near the edge was often only half the measured."}, "notes": ["The onsets share the error of HSE06's gap. In our tests on 19 crystals other than halides to which it gave over 6 eV, HSE06 missed the measured gap, mostly an edge of absorption, by 0.65 eV on average, and was usually too narrow.", "The remaining notes are on the crystal's structure and ground state.", "The gap in r²SCAN is typically 20 to 30% too narrow, by our tests."], "structure": {"cell": {"a": 13.223, "b": 14.228, "c": 10.164}, "sites": [["Na", "16b", 0.098, 0.2397, 0], ["Li", "16b", 0.0021, 0.3688, 0.753], ["B", "16b", 0.0349, 0.4235, 0.4691], ["B", "16b", 0.0445, 0.1204, 0.5681], ["B", "16b", 0.0873, 0.4741, 0.9506], ["B", "16b", 0.1226, 0.2939, 0.3366], ["O", "8a", 0, 0, 0.3668], ["O", "8a", 0, 0, 0.8852], ["O", "16b", 0.0394, 0.095, 0.0755], ["O", "16b", 0.0438, 0.3343, 0.3998], ["O", "16b", 0.0553, 0.3941, 0.0369], ["O", "16b", 0.0716, 0.2012, 0.6288], ["O", "16b", 0.1168, 0.0549, 0.5364], ["O", "16b", 0.1179, 0.2046, 0.2847]], "relaxed_in": "r²SCAN", "starting_structure": "a calculated one from the Materials Project"}, "values": {"refractive_index_at_long_wavelengths": 1.57, "electronic_permittivity": 2.47, "refractive_index_at_589_nm": 1.58, "refractive_index_at_589_nm_by_polarisation": {"along a": 1.6, "along b": 1.59, "along c": 1.55}, "birefringence_at_long_wavelengths": 0.047, "birefringence_at_589_nm": 0.048, "abbe_number": 90, "onset_of_direct_absorption_at_1_per_μm_eV": 8.29, "onset_above_band_gap_eV": 0.42, "onset_of_direct_absorption_at_10_per_μm_eV": 9.18, "direct_absorption_at_589_nm_per_μm": 0, "efficiency_of_an_ideal_solar_cell_0.5_μm_thick_by_direct_absorption_percent": 0.0}, "ground_state": {"method": "r²SCAN", "program": "dft", "energy_above_hull_meV_per_atom": 0, "magnetic_order": "none"}, "notes_on_the_results": {"notes": ["Every transition is moved up by 1.19 eV, which makes the least direct gap 7.87 eV, as in HSE06. That is also its band gap.", "The transition across r²SCAN's least direct gap, at Γ, is weak: its Kane energy 2|p|²/m is 0.04 eV, as a mean over polarisations (0.00 along a, 0.11 along b and 0.00 along c). The first transition at that point whose mean Kane energy is 1 eV or more lies 1.29 eV higher.", "Direct absorption that is under 1 per μm, but can still matter in a thick piece, begins at the least direct gap of 7.87 eV.", "Some polarisation reaches 1 per μm at 8.19 eV, and at 8.72 eV all of them do, a spread of 0.54 eV. By axis, it is first reached at 8.19 eV along a, 8.32 eV along b and 8.72 eV along c.", "Up to 15 eV, the mean ε₂, smoothed by 0.1 eV, has a peak of 2.6 at 10.3 eV."]}, "run_times": {"this_property": ["HSE06 single point with band energies (52 atoms, 16 k-points, bands at 1 k-point): 67 s on 16 vCPUs (AMD EPYC).", "r²SCAN single point with independent-particle optics, 2 runs (52 atoms, 36 k-points): 24 s (1 k-point for the optics, 94 empty bands) and 9.8 min (134 empty bands, k·p interpolation between the k-points) on 16 vCPUs (AMD EPYC).", "Together these used 3.0 vCPU-hours."]}}